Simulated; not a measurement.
{"formula": "Ba2CuO2I", "space_group": "P2_1/m", "property": "orbital make-up of the electronic states", "method": {"name": "r²SCAN+rVV10, with Löwdin's projections of the states", "program": "our DFT code", "known_error": "In our tests on 61 crystals, our DFT code and VASP agreed within 0.05 eV on a centre and 1 point on a share nine times in ten, but another choice of orbitals often changes a share by 10 to 60% of itself, and typically moves a centre by 0.1 eV, or by 0.3 for an early metal's d and 0.7 for a metal's p."}, "notes": ["Our DFT code projects the states on free atoms' orbitals, made orthogonal by Löwdin's method, and our own script averages over energy, so counts and shares are approximate.", "A shell's centre is the mean energy of the middle 80% of its filled states, over all its element's atoms, and its marks are the means around their 10% and 90% points. Its count includes its share of the bonds, so a formally empty shell has one too.", "What a shell has below the lowest energy that is counted, as in the 2s bands of N, O and F, is left out, so its count can be short.", "Energies are from the valence-band top, and states are counted down to −12 eV, or −17 for Ba 5p. A shell may have gaps between its marks, so its centre is a mean and needn't be a level. Weight in a distant band can pull a mark far out, and the centre too.", "The shares of the highest filled and the lowest empty state are means over any states that are degenerate with them. Those within 0.3 eV can differ, since a flatter band nearby can outweigh that state.", "The rest of the states lies in shells that aren't named, such as most elements' outer s, or in no orbital, as between the atoms. Most metals' empty p shells aren't projected on, so their neighbours' counts and shares take in part of that weight.", "The empty d shell of Ba is projected on for the shares, and not for the counts.", "The d shell of Ba is wide enough to take in part of the neighbours' states, so its weight in the filled states can be too high.", "These states are calculated without spin–orbit coupling, which would split Ba 5p and I 5p.", "The remaining notes are on the crystal's structure and ground state.", "r²SCAN binds monovalent Cu in oxides too weakly against divalent Cu and the metal, by about 0.1 eV for each Cu atom in our test against measurement. So it makes Cu₂O unstable against CuO and Cu, though the real one is stable.", "r²SCAN+rVV10 puts Cu's and Ag's filled d levels too high, so such a compound's gap is typically 0.8 to 1.5 eV too narrow, and can close."], "values": {"filled_shells": {"Ba 5p": {"electrons_per_atom": 5.9, "centre_eV": -11.86, "lower_mark_eV": -12.2, "upper_mark_eV": -11.0}, "Cu 3d": {"electrons_per_atom": 9.5, "centre_eV": -1.38, "lower_mark_eV": -3.4, "upper_mark_eV": -0.1}, "O 2p": {"electrons_per_atom": 5.3, "centre_eV": -2.51, "lower_mark_eV": -4.1, "upper_mark_eV": -0.3}, "I 5p": {"electrons_per_atom": 5.7, "centre_eV": -2.75, "lower_mark_eV": -3.4, "upper_mark_eV": -2.1}}, "shares_within_0.3_eV_of_the_valence_band_top_percent": {"Cu 3d": 56, "O 2p": 36, "Ba 5d": 5, "I 5p": 1, "the rest": 3}, "shares_within_0.3_eV_of_the_conduction_band_bottom_percent": {"Ba 5d": 55, "O 2p": 9, "Cu 3d": 3, "I 5p": 2, "the rest": 31}, "shares_of_the_highest_filled_state_percent": {"Cu 3d": 52, "O 2p": 42, "Ba 5d": 2, "I 5p": 1, "the rest": 3}, "shares_of_the_lowest_empty_state_percent": {"Ba 5d": 65, "O 2p": 6, "Cu 3d": 2, "the rest": 26}}, "structure": {"cell": {"a": 10.955, "b": 4.388, "c": 13.924, "beta": 91.61}, "sites": [["Ba", "2e", 0.0825, 0.25, 0.4045], ["Ba", "2e", 0.202, 0.25, 0.8951], ["Ba", "2e", 0.5922, 0.25, 0.3214], ["Ba", "2e", 0.6685, 0.25, 0.8555], ["Cu", "2e", 0.1665, 0.25, 0.6538], ["Cu", "2e", 0.5668, 0.25, 0.0914], ["O", "2e", 0.0309, 0.25, 0.5811], ["O", "2e", 0.3019, 0.25, 0.7288], ["O", "2e", 0.4439, 0.25, 0.1738], ["O", "2e", 0.7109, 0.25, 0.0334], ["I", "2e", 0.0639, 0.25, 0.1428], ["I", "2e", 0.6505, 0.25, 0.5868]], "relaxed_in": "r²SCAN+rVV10", "starting_structure": "a measured one from the Crystallography Open Database"}, "ground_state": {"method": "r²SCAN+rVV10", "program": "our DFT code", "energy_above_hull_meV_per_atom": 8, "magnetic_order": "none"}, "notes_on_the_results": {"notes": ["The highest energy at which Ba 5p holds most of the states is −11.23 eV, and the next band begins 6.65 eV above that."]}, "run_times": {"this_property": ["Our DFT code, r²SCAN+rVV10 single point with density of states, 2 runs (24 atoms, 54 k-points, 260-point k-mesh for the density of states): 1.8 to 1.9 min each on 16 vCPUs (AMD EPYC).", "Of these, the runs added for the analysis of the shells (methods run: r²SCAN+rVV10) used 31 vCPU-minutes.", "Of these, the runs added for the analysis of the band edges (methods run: r²SCAN+rVV10) used 29 vCPU-minutes.", "A calculation may also rest on runs that weren't added for it."]}}